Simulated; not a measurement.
{"formula": "Ag2Mn(BO3)2", "space_group": "R-3", "property": "electric field gradients and quadrupole couplings", "method": {"name": "r²SCAN+U (U = 1.7 eV on Mn)", "program": "dft", "known_error": "In our tests on 74 crystals, none a known magnet or with a U, 83 quadrupole couplings lay typically 10% from the measured ones, but small ones can be far off, and in four salts with nearly degenerate d orbitals Fe's Mössbauer splittings were mostly 1.6 to 3 times too large."}, "notes": ["The gradients are for atoms at rest. Vzz is the tensor's principal value of largest size. A coupling is the size of eQVzz/h, for the isotope's tabulated quadrupole moment Q (Stone, IAEA, INDC(NDS)-0833, 2021).", "The gradients are those of the magnetic state, whose order, uneven filling of the orbitals or slight distortion can give a site a gradient or an asymmetry that the structure's symmetry forbids. Where it makes a site's atoms differ, the largest is given. An NQR line leaves out the hyperfine field of that order, which would split it.", "The remaining notes are on the crystal's structure and ground state.", "In our tests on oxides, the gap in r²SCAN with a U missed measured ones by 0.5 eV on average, and was about as often too wide as too narrow.", "r²SCAN+U can choose the wrong magnetic order, or give one to a crystal that really has none."], "structure": {"cell": {"a": 4.819, "c": 17.269}, "sites": [["Ag", "6c", 0, 0, 0.1908], ["Mn", "3a", 0, 0, 0], ["B", "6c", 0, 0, 0.3938], ["O", "18f", 0.0221, 0.4165, 0.2689]], "relaxed_in": "r²SCAN+U (U = 1.7 eV on Mn)", "starting_structure": "a calculated one from the Open Quantum Materials Database"}, "values": {"sites": {"Ag": {"Vzz_1e21_V_per_m2": -2.31, "asymmetry": 0.0}, "Mn": {"Vzz_1e21_V_per_m2": 0.32, "asymmetry": 0.0, "isotope": "55Mn", "quadrupole_coupling_size_MHz": 2.54, "highest_NQR_line_MHz": 0.761}, "B": {"Vzz_1e21_V_per_m2": 2.78, "asymmetry": 0.0, "Vzz_axis": "along c", "isotope": "11B", "quadrupole_coupling_size_MHz": 2.73, "highest_NQR_line_MHz": 1.37}, "O": {"Vzz_1e21_V_per_m2": -8.03, "asymmetry": 0.77, "isotope": "17O", "quadrupole_coupling_size_MHz": 4.97, "highest_NQR_line_MHz": 1.37}}}, "ground_state": {"method": "r²SCAN+U", "program": "dft", "energy_above_hull_meV_per_atom": 45, "magnetic_order": "antiferromagnetic"}, "notes_on_the_results": {"notes": ["By Löwdin's projections, B's p orbital along the axis of Vzz holds 0.52 electrons, and the two across it 0.64 each on average. These counts move charge from anions to cations, so they compare only between sites with like neighbours, and to about 0.03 electron. In our tests an imbalance of under 0.2 electron followed the gradient poorly.", "The remaining notes are on the crystal's structure and ground state.", "The crystal's relaxation began in space group P-1 with 11 atoms in the primitive cell, and ended within 0.03 Å of the higher symmetry of space group R-3."]}, "run_times": {"this_property": ["r²SCAN+U single point with electric field gradients (22 atoms, 200 k-points, spin-polarised): 32 s on 16 vCPUs (AMD EPYC).", "r²SCAN+U single point (22 atoms, 200 k-points, spin-polarised): 44 s on 16 vCPUs (AMD EPYC).", "Together these used 20 vCPU-minutes."]}}